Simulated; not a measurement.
{"formula": "In8Ga3Bi2", "space_group": "C2/m", "property": "electric field gradients and quadrupole couplings", "method": {"name": "r²SCAN", "program": "dft", "known_error": "In our tests on 74 crystals, 83 quadrupole couplings of various elements lay typically 10% from the measured ones, and within 25% four times in five, though small ones can be far off."}, "notes": ["The gradients are for atoms at rest. Vzz is the tensor's principal value of largest size. A coupling is the size of eQVzz/h, for the isotope's tabulated quadrupole moment Q (Stone, IAEA, INDC(NDS)-0833, 2021, and for Bi arXiv:2503.19488). A site's number counts its element's sites in the structure's order. The gradients are calculated with harder PAW data than usual, which can change the gradients at elements other than Bi by about a tenth.", "Spin–orbit coupling is left out, which can move the gradients at and beside In and Bi. In our tests it moved some heavy elements' by next to nothing, and Bi's in Bi₂Se₃ by over half."], "caution": "Some of these results are doubtful; see the notes after them.", "structure": {"cell": {"a": 19.513, "b": 7.989, "c": 4.389, "beta": 88.31}, "sites": [["In", "4i", 0.1422, 0, 0.769], ["In", "4i", 0.4403, 0, 0.2337], ["In", "8j", 0.1434, 0.2862, 0.2496], ["Ga", "2a", 0, 0, 0], ["Ga", "4h", 0, 0.1914, 0.5], ["Bi", "4i", 0.2641, 0, 0.2843]], "relaxed_in": "r²SCAN", "starting_structure": "a calculated one from the Alexandria database"}, "values": {"sites": {"In1": {"Vzz_1e21_V_per_m2": -8.39, "asymmetry": 0.03, "isotope": "115In", "quadrupole_coupling_size_MHz": 157, "highest_NQR_line_MHz": 26.1}, "In2": {"Vzz_1e21_V_per_m2": -1.51, "asymmetry": 0.45, "isotope": "115In", "quadrupole_coupling_size_MHz": 28.1, "highest_NQR_line_MHz": 4.61}, "In3": {"Vzz_1e21_V_per_m2": -3.26, "asymmetry": 0.98, "isotope": "115In", "quadrupole_coupling_size_MHz": 60.9, "highest_NQR_line_MHz": 9.31}, "Ga1": {"Vzz_1e21_V_per_m2": -6.75, "asymmetry": 0.88, "isotope": "69Ga", "quadrupole_coupling_size_MHz": 27.9, "highest_NQR_line_MHz": 15.7}, "Ga2": {"Vzz_1e21_V_per_m2": -2.87, "asymmetry": 0.82, "isotope": "69Ga", "quadrupole_coupling_size_MHz": 11.9, "highest_NQR_line_MHz": 6.56}, "Bi": {"Vzz_1e21_V_per_m2": 31.3, "asymmetry": 0.02, "Vzz_axis": "towards a neighbouring In", "isotope": "209Bi", "quadrupole_coupling_size_MHz": 319, "highest_NQR_line_MHz": 53.2}}}, "ground_state": {"method": "r²SCAN", "program": "dft", "energy_above_hull_meV_per_atom": 88, "magnetic_order": "none"}, "notes_on_the_results": {"notes": ["By Löwdin's projections, Bi's p orbital along the axis of Vzz holds 0.92 electrons, and the two across it 1.08 each on average. These counts move charge from anions to cations, so they compare only between sites with like neighbours, and to about 0.03 electron. In our tests an imbalance of under 0.2 electron followed the gradient poorly.", "At In1, In2, In3, Ga1 and Ga2, a coarser mesh of k-points may change the gradient by up to a quarter, or by 0.04 × 10²¹ V/m² where it is small.", "Where the asymmetry is near 1, Vzz's sign and axis say little."]}, "run_times": {"this_property": ["r²SCAN single point with electric field gradients, 2 runs (13 atoms, 800 eV cutoff): 1.7 min (280 k-points) and 4.3 min (576 k-points) on 16 vCPUs (Intel Xeon).", "r²SCAN single point (13 atoms, 280 k-points): 13 s on 16 vCPUs (AMD EPYC).", "Together these used 1.7 vCPU-hours."]}}